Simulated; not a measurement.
{"formula": "Tl2US4", "space_group": "Pbam", "property": "refractive index and optical absorption", "method": {"name": "r²SCAN+rVV10 by independent particles, moved to HSE06's gap, without excitons, local fields, phonons or spin–orbit coupling", "program": "dft", "known_error": "In our tests on 54 crystals with direct gaps over 1.2 eV, it missed the refractive index measured below the gap by 3% on average, while Abbe numbers were about a quarter too high, and absorption near the edge was often only half the measured."}, "notes": ["The onsets share the error of HSE06's gap. In our three tests on gaps that end in an empty f level, HSE06 without spin–orbit coupling lay 0 to 1.1 eV above the measured optical gap.", "Coordinates of k are in the reciprocal axes of the conventional cell.", "The remaining notes are on the crystal's structure and ground state.", "The ground state's two gaps alone don't show whether spin–orbit coupling has inverted the bands.", "Without spin–orbit coupling, a narrow gap in r²SCAN+rVV10 of a compound of Sb, Te, Hg or Tl can be too wide as well as too narrow.", "With spin–orbit coupling a gap in r²SCAN+rVV10 is usually too narrow, unless the bands are inverted, so it needn't be nearer the real one than the gap without."], "caution": "Some of these results are doubtful; see the notes after them.", "structure": {"cell": {"a": 8.135, "b": 11.665, "c": 4.04}, "sites": [["Tl", "4g", 0.0795, 0.3287, 0], ["U", "2b", 0, 0, 0.5], ["S", "4g", 0.1839, 0.0626, 0], ["S", "4h", 0.1339, 0.8114, 0.5]], "relaxed_in": "r²SCAN+rVV10", "starting_structure": "a calculated one from the Open Quantum Materials Database"}, "values": {"refractive_index_at_long_wavelengths": 2.89, "electronic_permittivity": 8.37, "refractive_index_at_589_nm": 3.67, "refractive_index_at_589_nm_by_polarisation": {"along a": 3.73, "along b": 3.98, "along c": 3.26}, "birefringence_at_long_wavelengths": 0.133, "birefringence_at_589_nm": 0.72, "abbe_number": null, "onset_of_direct_absorption_at_1_per_μm_eV": 1.62, "onset_above_band_gap_eV": 0.3, "onset_of_direct_absorption_at_10_per_μm_eV": 2.12, "direct_absorption_at_589_nm_per_μm": 8.6, "efficiency_of_an_ideal_solar_cell_0.5_μm_thick_by_direct_absorption_percent": 25.4}, "ground_state": {"method": "r²SCAN+rVV10", "program": "dft", "energy_above_hull_meV_per_atom": 41, "magnetic_order": "none"}, "notes_on_the_results": {"notes": ["Every transition is moved up by 0.67 eV, which makes the least direct gap 1.39 eV, as in HSE06. The band gap in HSE06 is 1.32 eV, and without phonons nothing is absorbed between the two.", "The transition across r²SCAN+rVV10's least direct gap, at the zone-boundary point k = (0, 0, 0.5), is forbidden or nearly so: its Kane energy 2|p|²/m is under 0.01 eV. The first transition at that point whose mean Kane energy is 1 eV or more lies 2.06 eV higher.", "The polarisations' onsets lie close together: their spread, from where one reaches 1 per μm to where all do, is 0.05 eV.", "Up to 8 eV, the mean ε₂, smoothed by 0.1 eV, has peaks of 6.5 at 3.0 eV and 14 at 5.6 eV.", "Light of 589 nm lies above the direct gap, so the index there is the real part of a complex one, which we haven't tested and which can change fast with the wavelength. The mean index doesn't rise from 656 nm to 486, where it is 3.21 and 3.15, so it has no Abbe number.", "Sunlight (AM1.5G) offers 35.4 mA/cm² above the band gap of 1.32 eV, of which a film 500 nm thick on a mirror, with no reflection at its front, absorbs 27.1 by direct transitions. With only the radiative loss of a perfect absorber with that gap, a film's efficiency would be 25.4%.", "With an empty 5f shell, the real absorption can begin far under HSE06's gap. UO₃'s begins about 1 eV under it (Wei et al., Chem. Sci. 16, 6744, 2025), and uranyl salts absorb from 2.5 eV (Skrodzki et al., Sci. Rep. 8, 11629, 2018), though our HSE06 gives UO₂F₂ a gap of 5.0 eV. If p, d or f levels of Tl and uranium form a band edge, spin–orbit coupling mixes them, which can brighten a weak or forbidden transition, though not one that parity forbids. r²SCAN+rVV10 misplaces the f levels of uranium, so the transitions from or to them are unreliable.", "Spin–orbit coupling, which is left out, narrows the least direct gap by 0.32 eV, and may move the onsets by as much. The absorption at 589 nm could then be much stronger. A solar cell's efficiency could be far from this one."]}, "run_times": {"this_property": ["HSE06 single point with band energies (14 atoms, 48 k-points, bands at 2 k-points): 68 s on 32 vCPUs (Intel Xeon).", "r²SCAN+rVV10 single point with independent-particle optics (14 atoms, 108 k-points, 157 bands, k·p interpolation between the k-points): 3.3 min on 4 vCPUs (Intel Xeon).", "r²SCAN+rVV10 single point with independent-particle optics (14 atoms, 108 k-points, 1 k-point for the optics, 46 empty bands): 99 s on 4 vCPUs (Intel Xeon).", "Together these used 56 vCPU-minutes."]}}